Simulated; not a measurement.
{"property": "cleavage", "host": "MoSi2", "host_structure": "C40", "plane": "(0 0 0 1)", "series": ["The cleavage of C40 MoSi2", "The cleavage of C40 crystals on (0 0 0 1)"], "definition": "The work of separation is the energy to part the crystal at a cut, per unit area, and so is the sum of the two new faces' energies. The rigid one moves the two sides apart with no atom relaxed, and the traction is its slope with the opening. The cut is the one with the lowest relaxed work that was found in the plane's own cell, and the lowest work also counts any wider cell that was searched. Griffith's toughness is the stress intensity at which a sharp mode-I crack on this plane releases the lowest work, by anisotropic elasticity in plane strain. It is given as a range over the directions of the crack's front. It leaves out lattice trapping and plastic flow, so a ductile metal's real toughness is far higher. The z axis is the plane's normal, so a slab's upper face is (0 0 0 1).", "method": "r²SCAN in VASP 6.6.1 (a patched build), on 27 atoms that are 19.7 Å thick, in a cell of 4.58 × 4.58 Å at 60°, with about 12.5 Å of vacuum once they're apart. The learned potential PET-MAD ranked 3 cuts of the plane's own cell, and searched the lowest for other forms, in 36 relaxations from shakes and bursts of heat. It searched 2 doubled cells likewise, for reconstructions and stepped cuts, in 262 more. r²SCAN then relaxed the starts that are listed, and every value and structure here is DFT's. No atom was added or removed, and a reconstruction of a longer period would be missed. Proposed forms in which a layer peels off were left out, since in a metastable crystal they begin another phase. So were clean faces on which the search's heat or hard shakes had put an atom on another element's site, or sunk one metal below another, which takes diffusion. The slab's middle, with 9 of its atoms, was held as in the crystal. The rest was relaxed on 25 k-points, and the energy is on 75 k-points, with Methfessel–Paxton smearing of 0.2 eV and, where its faces differ, a dipole correction. A relaxation had that only if the slab has a gap and its two vacuum levels differ by over 1 eV. The closed cell has the same points in the plane, and its cut was opened by lengthening its third vector, with fewer points along that as it opens, which can move the curve's tail by up to 3% of the work. All values are from plane waves to 600 eV and the PAW datasets Mo_sv_GW and Si. Stresses were corrected for the basis's Pulay stress. Moments, parallel on each face, were tried on any d elements among the atoms that lose bonds. A magnetic state is given if it's over 4 meV lower, so where moments are just setting in, a traction can be too high by a few per cent of the peak. PBEsol, RPBE and r²SCAN+rVV10 repeated the key energies, and the traction at r²SCAN's peak, as single points on its structures, strained to their own lattices, but for r²SCAN+rVV10, which is on r²SCAN's. The other functionals had the starting moments of r²SCAN's magnetic states, and tried no others. Bader's charges are from critic2. Neighbours are listed out to 3.11 Å, or to 1.22 times the nearest one's distance if that is more, and gaps are those on the k-mesh. There is no spin–orbit coupling, zero-point motion or temperature.", "known_errors": "The main method missed its check against published measurements, most of them taken from abstracts or at second hand: Griffith's toughness was off by 64% (1.3 MPa√m) at the median of 12 measured planes of metallic crystals, and too low in 9, as plastic flow adds to the real one, and the order was right in 60% of the pairs whose measurements differ by over 30%. The plane of lowest toughness was one that is seen to cleave most readily in 36 of 47 crystals. In a sample of planes, a finer k-mesh or a thicker slab moved the work by under 1%, but by 3% where a face reconstructs deeply. Single points in a second code, our DFT code, on the same structures gave most works within 2%, and all within about 4%. With dispersion a slab still attracts its images: twice the vacuum raised such functionals' works by up to 0.013 J/m², which is 3% of a layered crystal's. A harder search of the wider cells was then added wherever a wider form competes, except in metallic elements, but such a plane may have a still lower one. The traction is that of the cut of the lowest rigid work, and on the learned potential another cut's peak is over 10% lower in 4% of planes.", "doubts": ["Some of these results are doubtful; see the notes after them."], "rigid_work_of_separation_J_per_m2": {"r2SCAN": 4.62, "PBEsol": 4.95, "RPBE": 4.09, "r2SCAN+rVV10": 5.19}, "relaxed_work_of_separation_J_per_m2": {"r2SCAN": 4.24, "PBEsol": 4.57, "RPBE": 3.72, "r2SCAN+rVV10": 4.8}, "agreement_on_the_lowest_work": "The methods span 1.08 J/m², or 25% of their mean size.", "peak_traction_GPa": {"r2SCAN": 35.6, "PBEsol": 36.7, "RPBE": 32.6, "r2SCAN+rVV10": 36.7}, "agreement_on_the_traction": "The methods span 4.1 GPa, or 12% of their mean size.", "opening_at_the_peak_r2SCAN_ang": 0.5, "Griffith_toughness_r2SCAN_MPa_sqrt_m": [1.31, 1.31], "stiffness_along_the_normal_r2SCAN_GPa": 448, "cut": {"bonds_broken_in_the_cell": "2 Si–Si of 2.55 Å, 4 Mo–Si of 2.57 Å", "outermost_atoms": "1 Mo + 2 Si on both faces", "gap_between_its_atomic_planes_ang": 2.19, "bonds_broken_per_nm2": 33.0, "rigid_work_per_broken_bond_r2SCAN_eV": 0.88}, "perfect_crystal_r2SCAN": {"space_group": "P6_222 (180)", "conventional_cell_to_which_the_indices_refer": {"a_ang": 4.584, "c_ang": 6.577, "gamma": 120.0}, "atoms": [{"element": "Mo", "neighbours_ang": "4 Si at 2.567, 4 Si at 2.635, 2 Si at 2.669", "bader_charge_e": 0.15}, {"element": "Si", "neighbours_ang": "2 Si at 2.549, 2 Mo at 2.567, 1 Si at 2.601, 2 Mo at 2.635, 1 Mo at 2.669, 2 Si at 2.670", "bader_charge_e": -0.07}]}, "rigid_opening_r2SCAN": {"columns": ["opening_ang", "energy_J_per_m2", "traction_GPa"], "rows": ["0 | 0.0 | 0.02", "0.15 | 0.174 | 21.0", "0.3 | 0.581 | 31.8", "0.45 | 1.092 | 35.4", "0.5 | 1.269 | 35.6", "0.6 | 1.621 | 34.9", "0.8 | 2.284 | 31.2", "1.05 | 2.982 | 24.5", "1.4 | 3.674 | 15.1", "1.9 | 4.178 | 6.4", "2.6 | 4.45 | 2.25", "3.6 | 4.576 | 0.63", "apart | 4.623 | –"]}, "starts_on_the_coarser_mesh_r2SCAN": [{"start": "the rigid cut", "work_J_per_m2": 4.24, "ended": "as the one given"}, {"start": "a shake of the best", "work_J_per_m2": 4.24}], "relaxed_slab_r2SCAN": {"work_function_eV": 4.09, "outermost_atoms_of_either_face": [{"element": "Si", "depth_ang": 0.0, "moved_outwards_ang": 0.03, "moved_sideways_ang": 0.07, "neighbours_ang": "1 Si at 2.543, 1 Si at 2.582, 1 Mo at 2.599, 1 Mo at 2.620, 1 Mo at 2.637, 1 Si at 2.683, 1 Mo at 2.706, 1 Si at 2.717", "bader_charge_e": -0.11}, {"element": "Mo", "depth_ang": 0.2, "moved_outwards_ang": -0.17, "moved_sideways_ang": 0.0, "neighbours_ang": "2 Si at 2.436, 2 Si at 2.620, 2 Si at 2.637, 2 Si at 2.706, 2 Mo at 3.087", "bader_charge_e": 0.15}, {"element": "Si", "depth_ang": 2.21, "moved_outwards_ang": 0.01, "moved_sideways_ang": 0.03, "neighbours_ang": "1 Mo at 2.436, 2 Si at 2.558, 1 Si at 2.582, 1 Mo at 2.583, 1 Mo at 2.602, 1 Si at 2.647, 1 Mo at 2.649, 1 Mo at 2.692, 1 Si at 2.738", "bader_charge_e": -0.04}, {"element": "Mo", "depth_ang": 2.27, "moved_outwards_ang": -0.04, "moved_sideways_ang": 0.0, "neighbours_ang": "2 Si at 2.533, 4 Si at 2.600, 2 Si at 2.649, 2 Si at 2.692, 2 Mo at 3.087", "bader_charge_e": 0.18}], "structure": {"cell_ang": [[4.584, 0.0, 0.0], [2.292, 3.97, 0.0], [0.0, 0.0, 30.0]], "atoms_ang": ["Mo -1.146 -1.985 6.417", "Si -3.428 -0.714 6.219", "Si -1.156 0.714 6.219", "Mo -1.146 1.985 8.485", "Si -1.121 -0.616 8.432", "Si -3.463 0.616 8.432", "Mo -2.292 0.000 10.650", "Si -2.283 -2.672 10.632", "Si -2.301 2.672 10.632", "Mo -1.146 -1.985 12.827", "Si -3.458 -0.650 12.827", "Si -1.126 0.650 12.827", "Mo -1.146 1.985 15.019", "Si -1.126 -0.650 15.019", "Si -3.458 0.650 15.019", "Mo -2.292 0.000 17.211", "Si -2.292 -2.669 17.211", "Si -2.292 2.669 17.211", "Mo -1.146 -1.985 19.387", "Si -3.456 -0.641 19.406", "Si -1.128 0.641 19.406", "Mo -1.146 1.985 21.553", "Si -1.094 -0.663 21.606", "Si -3.490 0.663 21.606", "Mo -2.292 0.000 23.621", "Si -2.332 -2.612 23.819", "Si -2.252 2.612 23.819"]}}, "notes_on_the_results": {"doubts": ["This crystal was treated as a metal, though r²SCAN gives it a gap of about 0.2 eV, so no hybrid was run."]}, "run_times": ["r²SCAN relaxation of the crystal, in VASP (9 atoms): 336 s on 32 vCPUs (AMD EPYC).", "a search of cuts and their faces on the learned potential PET-MAD (27 atoms): 157 s on 16 vCPUs (AMD EPYC).", "r²SCAN relaxation of a slab, in VASP (27 atoms): 498 s on 32 vCPUs (Intel Xeon).", "r²SCAN trial of moments, in VASP (27 atoms): 558 s on 32 vCPUs (AMD EPYC).", "r²SCAN relaxation of a slab, from a shake, in VASP (27 atoms): 604 s on 32 vCPUs (AMD EPYC).", "r²SCAN single point of the closed cell, in VASP (27 atoms): 175 s on 32 vCPUs (AMD EPYC).", "r²SCAN single point of a slab, in VASP, 2 runs (27 atoms): 356 to 1,767 s each on 32 vCPUs (Intel Xeon).", "r²SCAN single point of a partly opened cut, in VASP, 11 runs (27 atoms): 207 to 559 s each on 32 vCPUs (AMD EPYC, Intel Xeon).", "PBEsol relaxation of the crystal, in VASP (9 atoms): 80 s on 32 vCPUs (AMD EPYC).", "PBEsol single point of the closed cell, in VASP (27 atoms): 163 s on 32 vCPUs (AMD EPYC).", "PBEsol single point of a slab, in VASP, 2 runs (27 atoms): 234 to 237 s each on 32 vCPUs (Intel Xeon).", "PBEsol single point of a partly opened cut, in VASP (27 atoms): 228 s on 32 vCPUs (AMD EPYC).", "RPBE relaxation of the crystal, in VASP (9 atoms): 117 s on 32 vCPUs (Intel Xeon).", "RPBE single point of the closed cell, in VASP (27 atoms): 100 s on 32 vCPUs (Intel Xeon).", "RPBE single point of a slab, in VASP, 2 runs (27 atoms): 206 to 282 s each on 32 vCPUs (AMD EPYC, Intel Xeon).", "RPBE single point of a partly opened cut, in VASP (27 atoms): 350 s on 32 vCPUs (Intel Xeon).", "r²SCAN+rVV10 single point of the closed cell, in VASP (27 atoms): 156 s on 32 vCPUs (Intel Xeon).", "r²SCAN+rVV10 single point of a slab, in VASP, 2 runs (27 atoms): 546 to 741 s each on 32 vCPUs (AMD EPYC).", "r²SCAN+rVV10 single point of a partly opened cut, in VASP (27 atoms): 568 s on 32 vCPUs (AMD EPYC).", "a search of faces in a wider cell on the learned potential PET-MAD, 2 runs (54 atoms): 623 to 715 s each on 16 vCPUs (AMD EPYC).", "r²SCAN phonons and stiffness of the unstrained crystal, in VASP (36 atoms): 5,194 s on 32 vCPUs (AMD EPYC)."]}